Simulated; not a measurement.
{"formula": "Sr4NpN4", "space_group": "C2/m", "property": "magnetic ground state among collinear orders", "method": {"name": "r²SCAN+rVV10", "program": "dft", "known_error": "On compounds of Ce, Yb and the actinides in our tests, it told rightly whether a magnet has a net moment or is an antiferromagnet in 29 of 41, and gave moments to 30 of 43 that have no magnetic order."}, "notes": ["The moments are spins alone, and a site's is that within a sphere whose radius is about 0.4 of its atom's shortest bond.", "A label such as N1 counts that element's sites, in the structure's order.", "The values with spin–orbit coupling rest on a further run, with no atom moved and the spins started along c. All the others leave it out. A small change in an actinide's spin doesn't show that the coupling matters little.", "A partly filled 5f shell has several states in r²SCAN, and a calculation can end in one that is up to 0.1 eV per atom above the lowest, with another gap and another ranking of the magnetic orders.", "The moments on neptunium are the spins alone, without the orbital moment, which opposes the spin and is usually as large or larger. The real moments on neptunium, and their order, may be quite different, or they may vanish.", "The fillings of the 5f orbitals in these states weren't compared, so some of the difference between them may not be a coupling of the spins.", "r²SCAN puts the filled 5f levels of neptunium too high and the empty ones too low, so the real gap may be much wider than r²SCAN's.", "The ground state's two gaps alone don't show whether spin–orbit coupling has inverted the bands."], "caution": "Some of these results are doubtful; see the notes after them.", "structure": {"cell": {"a": 12.091, "b": 3.624, "c": 9.76, "beta": 110.56}, "sites": [["Sr", "4i", 0.2239, 0, 0.8343], ["Sr", "4i", 0.4256, 0, 0.6633], ["Np", "2a", 0, 0, 0], ["N", "4i", 0.1303, 0, 0.1943], ["N", "4i", 0.4112, 0, 0.0778]], "relaxed_in": "r²SCAN+rVV10", "starting_structure": "a calculated one from the Alexandria database"}, "values": {"magnetic_order": "antiferromagnetic", "kind_of_order_is_decided_in_this_method": true, "net_moment_μB_per_formula_unit": 0.0, "site_moments_μB": {"Np": [1.04, -1.04], "N1": [0.05, -0.05]}, "with_spin_orbit": {"sizes_of_spin_moments_μB": {"Np": 0.95}}, "without_it_on_the_same_k_points": {"sizes_of_spin_moments_μB": {"Np": 1.04}}, "list_of_orders": [{"order": "the ground state's order (spins opposed in all of the Np–Np pairs at 3.63 Å, half at 6.31 Å and half at 9.66 Å)", "energy_meV_per_magnetic_atom": -70}, {"order": "spins opposed in half of the Np–Np pairs at 3.63 Å, 1/4 at 6.31 Å and 1/4 at 9.66 Å", "energy_meV_per_magnetic_atom": -24}, {"order": "parallel spins", "energy_meV_per_magnetic_atom": 0}, {"order": "spins opposed in none of the Np–Np pairs at 3.63 Å, none at 6.31 Å and all at 9.66 Å", "energy_meV_per_magnetic_atom": 2.1}]}, "ground_state": {"method": "r²SCAN+rVV10", "program": "dft", "energy_above_hull_meV_per_atom": 13}, "notes_on_the_results": {"notes": ["By their coarse meshes of k-points, the list's energies can be several meV off.", "Spins are opposed in all of the Np–Np pairs at 3.62 Å. The spins form alternating (1 1 −1) layers, 3.3 Å apart.", "This is the lowest state found from eight collinear starts. The list's distances and energies, per Np, are from rougher runs with fewer k-points, on the structure relaxed from parallel spins. With the two compared states relaxed and with the full k-points, this state lies 75 meV per Np below parallel spins. The list leaves out further states, from +8.9 up. In the list, the states at −24, 0 and +2.1 are metals.", "In its magnetic order, a distortion strains the crystal by up to 0.3% and shifts atoms by up to 0.02 Å, which is averaged out in the structure that is given."]}}